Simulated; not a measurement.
{"formula": "RhBi", "space_group": "Pnma", "property": "orbital make-up of the electronic states", "method": {"name": "r²SCAN, with Löwdin's projections of the states", "program": "our DFT code", "known_error": "In our tests on 61 crystals, our DFT code and VASP agreed within 0.05 eV on a centre and 1 point on a share nine times in ten, but another choice of orbitals often changes a share by 10 to 60% of itself, and typically moves a centre by 0.1 eV, or by 0.3 for an early metal's d and 0.7 for a metal's p."}, "notes": ["Our DFT code projects the states on free atoms' orbitals, made orthogonal by Löwdin's method, and our own script averages over energy, so counts and shares are approximate.", "A shell's centre is the mean energy of the middle 80% of its filled states, over all its element's atoms, and its marks are the means around their 10% and 90% points. Its count includes its share of the bonds, so a formally empty shell has one too.", "Energies are from the Fermi level, and states are counted down to −12 eV, or −17 for Bi 6s and Bi 6p. A shell may have gaps between its marks, so its centre is a mean and needn't be a level. Weight in a distant band can pull a mark far out, and the centre too.", "Densities of states are of both spins, and are converged to about 5%, except beside narrow peaks and in dips. Those at the Fermi level are averaged over about 0.1 eV, so beside a steep edge they take in its tail.", "The rest of the states lies in shells that aren't named, such as most elements' outer s, or in no orbital, as between the atoms. Most metals' empty p shells aren't projected on, so their neighbours' counts and shares take in part of that weight.", "These states are calculated without spin–orbit coupling, which would split Bi 6p."], "caution": "The crystal's structure or ground state is in some doubt; see the notes after the results.", "structure": {"cell": {"a": 6.216, "b": 4.014, "c": 6.586}, "sites": [["Rh", "4c", 0.0057, 0.25, 0.1951], ["Bi", "4c", 0.2014, 0.25, 0.5936]], "relaxed_in": "r²SCAN", "starting_structure": "a calculated one from the Alexandria database"}, "values": {"filled_shells": {"Rh 4d": {"electrons_per_atom": 8.5, "centre_eV": -2.47, "lower_mark_eV": -4.4, "upper_mark_eV": -1.1}, "Bi 6s": {"electrons_per_atom": 1.7, "centre_eV": -11.64, "lower_mark_eV": -12.8, "upper_mark_eV": -7.3}, "Bi 6p": {"electrons_per_atom": 3.1, "centre_eV": -3.86, "lower_mark_eV": -5.9, "upper_mark_eV": -1.3}}, "states_at_the_fermi_level_per_eV_per_atom": 0.45, "mean_states_per_eV_per_atom_in_ranges_from_the_fermi_level": {"−1.5 to 0 eV": 0.78, "−0.3 to 0 eV": 0.51, "0 to 0.3 eV": 0.5, "0 to 1.5 eV": 0.49}, "shares_at_the_fermi_level_percent": {"Rh 4d": 63, "Bi 6p": 24, "Bi 6s": 8, "the rest": 5}, "states_at_the_fermi_level_per_eV_per_atom_of_its_element": {"Rh 4d": 0.58, "Bi 6s": 0.073, "Bi 6p": 0.22}}, "ground_state": {"method": "r²SCAN", "program": "our DFT code", "energy_above_hull_meV_per_atom": 16, "magnetic_order": "none"}, "notes_on_the_results": {"notes": ["Within 1.5 eV of the Fermi level the density of states, per eV and atom and averaged over about 0.1 eV, is highest (1.88) at the lower end of that range. Within 1.5 eV of the Fermi level it is lowest (0.24) at −0.55 eV.", "The remaining notes are on the crystal's structure and ground state.", "Started from a learned potential's guess instead, DFT relaxes the crystal into another form, with space group Pnma and 21.00 Å³ per atom, which is 16 meV per atom lower.", "The crystal lies 16 meV per atom above another structure of this formula, a measured one (COD 9008914) in space group P6_3/mmc."]}, "run_times": {"this_property": ["Our DFT code, r²SCAN single point with density of states (8 atoms, 324 k-points, 1,760-point k-mesh for the density of states): 28 s on 16 vCPUs (AMD EPYC)."]}}